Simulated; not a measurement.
{"formula": "CrAg3Au12", "space_group": "P4/mmm", "property": "magnetic ground state among collinear orders", "method": {"name": "r²SCAN", "program": "dft", "known_error": "On metals of V to Ni other than oxides and halides in our tests, it told rightly whether a magnet has a net moment or is an antiferromagnet in 82 of 96, made strong magnets' net moments 14% too large on average, and gave moments to 13 of 22 that have no magnetic order. Its competing phases and elements may have used any of our builds. Put on one zero, their energies agreed within 0.13 meV per atom in nine of ten, but about one magnetic run in fifty ended in another state."}, "notes": ["The moments are spins alone, and a site's is that within a sphere whose radius is about 0.4 of its atom's shortest bond.", "A label such as Au1 counts that element's sites, in the structure's order.", "The values with spin–orbit coupling rest on a further run, with no atom moved and the spins started along c. All the others leave it out.", "The polarisation is averaged over about 0.1 eV.", "Moments that are too large can reverse the polarisation's sign, as they do in iron.", "r²SCAN puts the magnetic metals Cr, Fe and Co too low in energy beside many of their compounds, so one that has been made can seem unstable, most of all where that element is among its competing phases.", "In our tests r²SCAN made most magnetic metals' net moments too large, a few by over half. A weak moment can be several times too large, and even a large one may not be real."], "caution": "Some of these results are doubtful; see the notes after them.", "values": {"magnetic_order": "ferromagnetic", "kind_of_order_is_decided_in_this_method": false, "net_moment_μB_per_formula_unit": 4.41, "magnetisation_T": 0.19, "site_moments_μB": {"Cr": 3.86, "Au1": 0.06, "Au4": 0.05}, "spin_polarisation_at_fermi_level_percent": 0, "with_spin_orbit": {"sizes_of_spin_moments_μB": {"Cr": 3.85}, "net_spin_moment_μB_per_formula_unit": 4.39}, "without_it_on_the_same_k_points": {"sizes_of_spin_moments_μB": {"Cr": 3.86}, "net_spin_moment_μB_per_formula_unit": 4.41}, "list_of_orders": [{"order": "spins opposed in none of the Cr–Cr pairs at 4.12 Å and all at 16.31 Å", "energy_meV_per_magnetic_atom": -0.5}, {"order": "parallel spins", "energy_meV_per_magnetic_atom": 0}, {"order": "spins opposed in 1/4 of the Cr–Cr pairs at 4.12 Å and none at 16.31 Å", "energy_meV_per_magnetic_atom": 25}, {"order": "spins opposed in all of the Cr–Cr pairs at 4.12 Å and all at 16.31 Å", "energy_meV_per_magnetic_atom": 30}]}, "structure": {"cell": {"a": 4.11, "c": 16.427}, "sites": [["Cr", "1a", 0, 0, 0], ["Ag", "1b", 0, 0, 0.5], ["Ag", "2g", 0, 0, 0.249], ["Au", "1c", 0.5, 0.5, 0], ["Au", "1d", 0.5, 0.5, 0.5], ["Au", "2h", 0.5, 0.5, 0.2485], ["Au", "4i", 0, 0.5, 0.1222], ["Au", "4i", 0, 0.5, 0.3743]], "relaxed_in": "r²SCAN", "starting_structure": "a calculated one from the Alexandria database"}, "ground_state": {"method": "r²SCAN", "program": "dft", "energy_above_hull_meV_per_atom": 7}, "notes_on_the_results": {"notes": ["By their coarse meshes of k-points, the list's energies can be several meV off.", "The magnetic order is undecided, since the lowest states are too close to rank with confidence. One of them has opposed spins and no net moment, and the values are for another.", "This is the lowest state found from seven collinear starts. The list's distances and energies, per Cr, are from rougher runs with fewer k-points, on the structure relaxed from parallel spins. With the two compared states relaxed and with the full k-points, the best other state lies 3.2 meV per Cr higher. The list leaves out further states, from +40 up."]}}